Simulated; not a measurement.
{"formula": "V6MnAl", "space_group": "Amm2", "property": "plasma frequency and Fermi velocity", "method": {"name": "r²SCAN", "program": "The DFT code and BoltzTraP2 26.3.1", "known_error": "In our tests on 28 metals, its plasma frequencies missed the measured ones by 13% in the median and were mostly too high, most of all in the magnets Fe and FeSn, at 1.7 and 2.6 times the measured."}, "notes": ["BoltzTraP2 interpolated the bands from 822 irreducible k-points. The sums over the Fermi surface are at 300 K, without spin–orbit coupling. The plasma frequency is Drude's, unscreened. All electrons are taken to have one mean free path λ, which isn't calculated. Correlations that make electrons heavier are left out.", "These are the figures of the magnetic order that is given, and can change much with that order.", "The remaining notes are on the crystal's structure and ground state.", "r²SCAN can give a metal moments that are too large, or that the real one lacks, and can choose the wrong order."], "values": {"plasma_frequency_eV": 3.08, "rms_fermi_velocity_1e5_m_per_s": 2.24, "resistivity_times_mean_free_path_1e-16_ohm_m2": 13.0, "lowest_plasma_frequency_eV": 2.66, "highest_plasma_frequency_eV": 3.58, "resistivity_times_mean_free_path_along_best_axis_1e-16_ohm_m2": 9.83, "resistivity_times_mean_free_path_along_worst_axis_1e-16_ohm_m2": 16.1, "spin_polarisation_of_current_percent": -22}, "structure": {"cell": {"a": 4.155, "b": 5.974, "c": 8.516}, "sites": [["V", "2a", 0, 0, 0], ["V", "2b", 0.5, 0, 0.259], ["V", "4d", 0, 0.2322, 0.2576], ["V", "4e", 0.5, 0.247, 0.5084], ["Mn", "2a", 0, 0, 0.5172], ["Al", "2b", 0.5, 0, 0.7609]], "relaxed_in": "r²SCAN", "starting_structure": "a calculated one from the Alexandria database"}, "ground_state": {"method": "r²SCAN", "program": "dft", "energy_above_hull_meV_per_atom": 95, "magnetic_order": "ferrimagnetic"}, "notes_on_the_results": {"notes": ["The plasma frequency is 3.58 eV along b, 2.91 along c and 2.66 along a, with a root mean square of 3.08.", "The resistivity times λ is 9.83 × 10⁻¹⁶ Ω m² along b, 15.0 along c and 16.1 along a, with a harmonic mean of 13.0.", "The mean plasma frequency is 1.92 eV for the majority spin and 2.40 eV for the minority spin, which add in squares. In these sums the two spins have 0.42 and 0.53 states per eV and atom, with root-mean-square velocities of 2.10 and 2.35 × 10⁵ m/s. With one relaxation time, the current's spin polarisation is 22%, in favour of the minority spin."]}, "run_times": {"this_property": ["r²SCAN single point with band energies, 5 runs (8 atoms, 864 k-points, spin-polarised): from 19 s (bands at 128 k-points) to 41 s (bands at 822 k-points) on 16 vCPUs (AMD EPYC), summing to 2.4 min.", "BoltzTraP2, band interpolation and Boltzmann transport, 3 runs (8 atoms): from 8 s (16 bands, 128 irreducible k-points) to 11 s (15 bands, 822 irreducible k-points) on 4 vCPUs (AMD EPYC), summing to 28 s.", "Together these used 41 vCPU-minutes."]}}